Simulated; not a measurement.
{"fragment": "Zr(CH3NCH2)(N(CH3)2)3", "formula": "ZrC8H23N4", "face": "ZrSi₂(021)", "about": "Part of a network of reactions for the thermal atomic layer deposition of ZrSi2 on itself. The slab was cut from the crystal at rev-vdW-DF2's lattice (a = 3.698, b = 14.789, c = 3.674 Å), and is 8.9 Å thick, with its lowest 56% of atoms held and Si outermost. In rev-vdW-DF2 it had the lowest surface energy, by only 2.8%, of 36 endings of 9 low-index faces that aren't polar, each in its smallest cell, at chemical potentials midway between those of the film's equilibria with its two neighbouring solids. In rev-vdW-DF2's tests of this slab with Cl, CO and an adatom, a finer k-mesh than the energies' moved an energy of adsorption by up to 0.02 eV (1.3%), a wider cell (where the site was the same) by 0.03 eV (2.3%), and more held layers by 0.10 eV (7.1%), where the percentages are of those energies' mean size. By rev-vdW-DF2's static energies this ending would take up more Si even at the film's Si-poor limit, so a lone fragment here binds to a face that would probably be partly covered.", "method": "Plane-wave PAW DFT. rev-vdW-DF2 made the structures and vibrations, from starts that learned potentials proposed, and r²SCAN+rVV10, optB88-vdW and RPBE are single points on those structures. optB88-vdW is close kin to rev-vdW-DF2, so their agreement shows little, and RPBE has no dispersion, so it binds large fragments too weakly. A star marks what is adsorbed. Each fragment is alone in its cell on a clean face, where a film that grows is crowded and rough. Energies are electronic, with no zero-point energy unless they say so. The slab is Zr30Si60, with its lowest 50 atoms held, in a cell of 1.53 nm² by 27.5 Å, with a dipole correction. Its k-mesh is 2×2 shifted for structures and 2×2 shifted for energies, which are extrapolated from a Gaussian smearing of 0.2 eV. Each energy had a search for lower electronic states. rev-vdW-DF2's also tested for a magnet, and the other methods have spin only where it found one. Free molecules and solids were relaxed in rev-vdW-DF2 too, in cells and meshes of their own, and each method has one cutoff for them and the slab. Atoms count as bonded within 1.22 times the sum of their covalent radii plus 0.1 Å, and hollows of different stacking aren't told apart. Wavenumbers are with the slab held still, so by the reduced mass the stretch of a bond to one of its atoms is too low, by up to about half where that atom is much the lighter.", "search": "The learned potential PET-MAD relaxed 112 starts, which were made by docking it at random sites. It then tried 96 changes to the lowest. Another learned potential relaxed 144 more starts. DFT relaxed 4 of the proposed structures.", "known_errors": ["Against 9 binding energies of H, O and small molecules on Ru, Rh and Ir, derived from measurements, the mean absolute error was 0.33 eV (29% of the mean size) in rev-vdW-DF2, 0.49 (43%) in r²SCAN+rVV10, 0.33 (29%) in optB88-vdW and 0.29 (25%) in RPBE. In rev-vdW-DF2, all of them were too strong. RPBE's error is mostly that of NH₃ and two alkanes, which it binds too weakly or not at all. In rev-vdW-DF2, 7 differences between them of over 0.2 eV (0.61 on average) were 25% off, and 100% had the right sign. So rev-vdW-DF2 missed our pass mark (0.2 eV and 25%, with differences under 50% off and 85% right in sign). Trends between faces are barely tested. No measured case had a halogen, a precursor or a large ligand, or was on Mo or a compound.", "In all 26 whole reactions that were checked against tabulated enthalpies (of metal halides, carbonyls and RuO₄), all four methods put the way from the gaseous precursor to the film too far uphill, by a mean 1.6 to 1.9 eV a molecule (47% to 57% of the mean size). Their spread doesn't show this error, and how it's shared among the steps is unknown.", "A random 75 early fragments were searched again, about three times as hard and from another seed. In rev-vdW-DF2 that found a state over 0.1 eV lower (3% of a mean formation energy) in 6 of them, by at most 0.8 eV. The larger ones among them had had about 50 to 65 starts on PET-MAD, where later ones have 112."], "first_starts_that_became_something_else_on_PET-MAD": {"Zr(CH3NCH2)(N(CH3)2)2* + N(CH3)2*": 10, "Zr(N(CH3)2)3* + CH3NCH2*": 3, "Zr(CH3N(CH3)CH2NCH3)(N(CH3)2)2*": 1}, "formation_energy_eV": {"reaction": "Zr(solid) + 8 CH4(g) + 4 NH3(g) → Zr(CH3NCH2)(N(CH3)2)3* + 10.5 H2(g)", "rev-vdW-DF2": 3.35, "r²SCAN+rVV10": 3.93, "optB88-vdW": 2.99, "RPBE": 7.84, "range": "4.85 eV, 107% of their mean size (0.94 eV without RPBE)", "signs": "agree"}, "in_rev-vdW-DF2": {"bonded": "Zr to 4 Si and 1 Zr; C to 1 Si; N to 1 Si (×2)", "bonds_to_the_slab_Å": {"Zr1–Zr(s)": [3.2], "Zr1–Si(s)": [3.22, 3.22, 3.26, 3.39], "C2–Si(s)": [1.95], "N23–Si(s)": [1.86], "N32–Si(s)": [1.92]}, "own_bonds_Å": {"C2–H3": 1.14, "Zr1–N5": 2.06, "C2–N5": 1.46, "N5–C6": 1.45, "Zr1–N14": 2.06, "C10–N14": 1.46, "N14–C15": 1.45, "Zr1–N23": 2.46, "C19–N23": 1.48, "N23–C24": 1.47, "Zr1–N32": 2.39, "C28–N32": 1.48, "N32–C33": 1.48}, "bader_charge_e": -1.25, "bader_charges_e": {"Zr1": 1.99, "C2": -0.33, "N5": -1.13, "C6": 0.34, "C10": 0.32, "N14": -1.14, "C15": 0.34, "C19": 0.29, "N23": -1.39, "C24": 0.26, "C28": 0.29, "N32": -1.36, "C33": 0.3}, "work_function_eV": {"clean": 4.93, "with_it": 3.52}, "d_band_centre_of_the_bonded_atoms_when_clean_eV": 1.28, "largest_move_of_a_slab_atom_Å": 0.26, "poses_and_their_eV_above_it_on_the_structures_mesh": [["Zr to 4 Si and 1 Zr; C to 1 Si; N to 1 Si (×2)", 0.0], ["Zr to 3 Si and 1 Zr; C to 1 Si; N to 1 Si (×2)", 0.04], ["Zr to 2 Si and 1 Zr; C to 1 Si; N to 1 Zr; N to 1 Si (×2)", 0.15], ["Zr to 1 Si and 2 Zr; C to 1 Si; N to 1 Zr; N to 1 Si (×2)", 0.29]], "structure_Å": "Zr1 0.00 0.00 1.76; C2 2.93 0.35 1.19; H3 3.49 1.35 1.14; H4 3.72 -0.38 1.44; N5 1.95 0.45 2.26; C6 2.56 0.89 3.50; H7 1.81 1.08 4.28; H8 3.29 0.15 3.88; H9 3.12 1.84 3.34; C10 -0.66 -0.19 4.59; H11 -0.65 0.69 5.26; H12 0.39 -0.49 4.43; H13 -1.15 -1.02 5.13; N14 -1.33 0.09 3.33; C15 -2.75 0.26 3.53; H16 -3.26 0.47 2.58; H17 -3.20 -0.66 3.95; H18 -2.97 1.09 4.23; C19 -1.55 2.92 2.02; H20 -1.72 3.99 1.78; H21 -1.42 2.81 3.11; H22 -2.44 2.36 1.72; N23 -0.35 2.40 1.33; C24 0.79 3.26 1.70; H25 0.59 4.33 1.42; H26 0.96 3.26 2.79; H27 1.72 2.91 1.22; C28 -0.93 -3.02 2.77; H29 -0.90 -4.12 2.66; H30 -1.92 -2.67 2.43; H31 -0.81 -2.77 3.83; N32 0.14 -2.38 1.97; C33 1.45 -2.83 2.48; H34 2.27 -2.43 1.85; H35 1.52 -3.93 2.47; H36 1.60 -2.47 3.51; Zr(s) -0.42 -0.41 -1.39; Si(s) -0.53 2.22 -0.51; Si(s) 2.24 -0.20 -0.55; Si(s) -2.87 -0.42 0.01; Si(s) -0.16 -2.82 0.13"}, "run_times": ["a search for a fragment's poses with the learned potential PET-MAD (126 atoms): 1,632 s on 16 vCPUs (Intel Xeon).", "relaxations with a learned potential, and not DFT (126 atoms): 29 s on one shared H100.", "rev-vdW-DF2 relaxation of a slab, 5 runs (90 to 126 atoms): 52 to 886 s each on 16 vCPUs (AMD EPYC, Intel Xeon).", "rev-vdW-DF2 single point on a slab, with a search for lower electronic states, 3 runs (90 to 126 atoms): 38 to 746 s each on 16 vCPUs (AMD EPYC, Intel Xeon).", "r²SCAN+rVV10 single point on a slab, with a search for lower electronic states, 2 runs (90 to 126 atoms): 129 to 211 s each on 16 vCPUs (AMD EPYC).", "optB88-vdW single point on a slab, with a search for lower electronic states, 2 runs (90 to 126 atoms): 42 to 52 s each on 16 vCPUs (AMD EPYC, Intel Xeon).", "RPBE single point on a slab, with a search for lower electronic states, 2 runs (90 to 126 atoms): 39 to 41 s each on 16 vCPUs (AMD EPYC).", "rev-vdW-DF2 force constants of an adsorbate by finite differences in the DFT code, 6 runs (126 atoms): 693 to 1,839 s each on 16 vCPUs (AMD EPYC, Intel Xeon)."]}